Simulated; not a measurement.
{"material": "PdH on 3C-SiC(110)", "family": "contacts to silicon carbide", "design": {"semiconductor": "3C-SiC", "face": "(110)", "contact": "PdH"}, "name": "PdH on 3C-SiC(110)", "semiconductor": "3C-SiC", "semiconductor_face": "(110)", "contact": "PdH", "contact_structure": "relaxed from COD 1539199", "contact_space_group": "Fm-3m", "spin": "none, so any magnetic order is left out", "terminating_element": null, "segregated_element": null, "method": "Periodic cells of alternating semiconductor and contact, each with two interfaces and its own orientation of the contact, which takes the strain. The learned potential PET-MAD chose each cell's endings and arrangement. Our DFT code then relaxed all but the semiconductor's middle in r²SCAN (PAW, 480 eV). A barrier joins r²SCAN's Fermi level to the bulk's HSE06 band edges through the electrostatic potential in that middle, with spin–orbit coupling in the valence edge. It and the interface energy are means of the cell's two interfaces. The interface energy is against the bulk semiconductor and the strained contact, whose strain energy is the learned potential's, at the chemical potentials given, which are in the middle of any range that is left free, and against the pure element for any added atoms. That with no reservoir has each cell at the potentials that favour it least, of those that the two crystals allow. A relaxation has settled once its forces are under 0.12 eV/Å and the next step promises under 0.03 eV, or once they are under 0.35 eV/Å and two steps have gained under 0.03 eV.", "check_against_measurements": {"summary": "This method failed its comparison with measurements on such contacts. Against 8 published barriers of cleanly laid or reacted contacts on bare 6H-SiC, it was 0.39 eV off (root mean square), and 0.18 eV too high on average. Seven more, on oxygen-covered 3C-SiC, were 0.71 eV too low. Over all 15, the difference between two contacts was 0.51 eV off, which is worse than the 0.41 eV of predicting none, and had the right sign in only 12 of 23 pairs that differ by 0.2 eV or more. Most compounds, and interface energies, are unchecked. The calculated gaps are 0.11 to 0.14 eV under the measured ones in Hara's thesis (Kyoto University). So these values are this method's, and aren't known to be a real contact's.", "properties": {}}, "notes": ["every interface is clean and at 0 K; the search lets the outer 3 to 4 Å of each crystal mix, which for a reactive metal can take up most or all of the contact, as that may be only 11 Å thick", "the search is short and can miss the lowest arrangement, and the barriers have no image lowering or band bending", "the k-mesh is shifted to leave out the zone's centre, so states at a band's very edge aren't sampled; a negative barrier means that the Fermi level lies in the band, and its size is rough", "VASP supplied the band edges' small steps from the k-mesh to the true extrema, and the spin–orbit shift"], "caution": "Some of these results are doubtful; see the notes after them.", "electron_barrier_eV": 0.47, "hole_barrier_eV": 1.75, "hse06_band_gap_eV": 2.22, "interface_energy_J_per_m2": 0.49, "interface_energy_with_no_reservoir_J_per_m2": 0.79, "values_are": "means over the cells", "cells_without_a_result": 0, "barrier_standard_error_eV": 0.16, "barrier_standard_error_is": "from the 0.27 eV by which such a contact's cells usually scatter", "chemical_potentials_against_the_elements_eV": {"Si": -0.36, "C": -0.36, "Pd": -0.07, "H": -0.07}, "cells": [{"contact_face": "(110)", "contact_strains_percent": [6.2, 6.2], "area_angstrom2": 26.8, "formula": "C28H17Pd16Si30", "electron_barrier_eV": 0.51, "hole_barrier_eV": 1.71, "interface_energy_J_per_m2": 0.19, "rough_electron_barriers_at_the_semiconductors_upper_and_lower_faces_from_the_field_in_its_middle_eV": [0.6, 0.42], "k_mesh": [6, 6, 1], "largest_force_eV_per_angstrom": 0.092, "relaxation_settled": true, "thickest_mixed_layer_angstrom": 0.0, "contact_atoms": 33, "contact_atoms_over_3.6_angstrom_from_the_semiconductors": 19, "structure_from_the_learned_potential": {"lattice_angstrom": [[3.079, 4.354, 0.0], [-3.079, 4.354, 0.0], [1.312, 0.374, 34.555]], "species": ["H", "H", "Pd", "Pd", "H", "H", "Pd", "Pd", "Pd", "Pd", "Si", "Si", "Si", "Si", "C", "C", "C", "C", "Si", "Si", "Si", "C", "Si", "C", "Si", "C", "Si", "C", "Si", "C", "Si", "C", "Si", "C", "Si", "C", "Si", "C", "Si", "C", "Si", "C", "Si", "C", "Si", "C", "Si", "C", "Si", "C", "Si", "C", "Si", "Si", "C", "C", "C", "C", "Si", "Si", "C", "Si", "Si", "C", "Si", "C", "C", "Si", "H", "H", "H", "Pd", "Pd", "H", "H", "H", "Pd", "Pd", "H", "Pd", "H", "Pd", "H", "Pd", "H", "Pd", "H", "Pd", "H", "Pd", "H"], "cartesian_positions_angstrom": [[1.105, 3.717, -13.966], [-1.886, 3.722, -13.884], [1.379, 5.48, -13.58], [-1.688, 5.524, -13.589], [-0.211, 5.853, -12.566], [-0.229, 1.51, -12.56], [-0.053, 3.309, -12.221], [-0.035, 7.663, -12.225], [-1.538, 5.714, -10.724], [1.54, 5.711, -10.723], [0.005, 8.444, -10.084], [0.004, 4.09, -10.081], [-1.539, 6.518, -8.482], [-1.54, 2.164, -8.481], [-0.001, 3.251, -8.425], [0.0, 7.606, -8.427], [-1.54, 5.435, -6.941], [1.541, 5.434, -6.941], [0.0, 4.356, -6.919], [0.001, 0.001, -6.919], [-1.539, 6.53, -5.387], [0.001, 7.617, -5.389], [-1.538, 2.176, -5.387], [0.001, 3.265, -5.391], [-3.079, 4.354, -3.848], [-1.539, 5.442, -3.848], [0.0, 4.354, -3.848], [1.539, 5.442, -3.848], [-1.539, 6.531, -2.309], [0.0, 7.619, -2.309], [-1.539, 2.177, -2.309], [0.0, 3.265, -2.309], [-3.079, 4.354, -0.77], [-1.539, 5.442, -0.77], [0.0, 4.354, -0.77], [1.539, 5.442, -0.77], [-1.539, 6.531, 0.77], [0.0, 7.619, 0.77], [-1.539, 2.177, 0.77], [0.0, 3.265, 0.77], [-3.079, 4.354, 2.309], [-1.539, 5.442, 2.309], [0.0, 4.354, 2.309], [1.539, 5.442, 2.309], [-1.539, 6.531, 3.848], [0.0, 7.619, 3.848], [-1.539, 2.177, 3.848], [0.0, 3.265, 3.848], [-3.078, 4.353, 5.395], [-1.538, 5.442, 5.388], [0.0, 4.354, 5.386], [1.539, 5.441, 5.389], [1.54, 2.177, 6.927], [-1.538, 2.175, 6.929], [0.001, 3.263, 6.922], [0.001, 7.619, 6.944], [-1.537, 5.444, 8.464], [1.539, 5.44, 8.468], [-0.0, 4.354, 8.457], [0.003, -0.001, 8.496], [-0.002, 3.255, 9.991], [1.54, 2.181, 9.996], [-1.538, 2.17, 10.005], [0.004, 7.614, 10.064], [-0.007, 4.38, 11.49], [1.537, 5.406, 11.51], [-1.534, 5.427, 11.496], [0.008, 0.012, 11.627], [-1.489, 6.061, 12.39], [1.498, 6.038, 12.407], [-0.028, 3.195, 12.548], [0.143, 8.024, 13.926], [-0.129, 3.816, 14.11], [0.242, 6.165, 14.298], [0.108, 1.051, 14.235], [1.544, 3.237, 14.167], [-1.501, 6.015, 15.232], [1.679, 5.88, 15.325], [-1.005, 4.177, 15.697], [0.452, 8.152, 16.704], [0.121, 1.265, 16.517], [0.422, 3.829, 16.808], [0.567, 6.272, 16.759], [-0.781, 6.048, 18.122], [1.984, 3.496, 17.721], [2.283, 5.979, 18.148], [-0.651, 3.523, 18.291], [0.999, 8.148, 19.53], [0.68, 1.689, 19.222], [0.923, 3.731, 19.558], [0.576, 6.356, 19.302]]}, "structure_relaxed_in_r2scan": {"lattice_angstrom": [[3.079, 4.354, 0.0], [-3.079, 4.354, 0.0], [1.385, 0.361, 34.553]], "species": ["H", "H", "Pd", "Pd", "H", "H", "Pd", "Pd", "Pd", "Pd", "Si", "Si", "Si", "Si", "C", "C", "C", "C", "Si", "Si", "Si", "C", "Si", "C", "Si", "C", "Si", "C", "Si", "C", "Si", "C", "Si", "C", "Si", "C", "Si", "C", "Si", "C", "Si", "C", "Si", "C", "Si", "C", "Si", "C", "Si", "C", "Si", "C", "Si", "Si", "C", "C", "C", "C", "Si", "Si", "C", "Si", "Si", "C", "Si", "C", "C", "Si", "H", "H", "H", "Pd", "Pd", "H", "H", "H", "Pd", "Pd", "H", "Pd", "H", "Pd", "H", "Pd", "H", "Pd", "H", "Pd", "H", "Pd", "H"], "cartesian_positions_angstrom": [[1.06, 3.767, -13.978], [-1.874, 3.78, -13.937], [1.366, 5.516, -13.599], [-1.682, 5.574, -13.601], [-0.168, 5.912, -12.635], [-0.207, 1.566, -12.65], [-0.05, 3.321, -12.219], [-0.024, 7.69, -12.214], [-1.534, 5.711, -10.714], [1.541, 5.707, -10.722], [0.005, 8.463, -10.062], [0.002, 4.099, -10.066], [-1.538, 6.504, -8.481], [-1.538, 2.149, -8.486], [0.002, 3.24, -8.42], [0.002, 7.594, -8.422], [-1.539, 5.428, -6.932], [1.541, 5.428, -6.934], [0.001, 4.35, -6.915], [0.001, -0.005, -6.914], [-1.54, 6.529, -5.392], [-0.0, 7.614, -5.381], [-1.538, 2.176, -5.393], [0.001, 3.262, -5.382], [-3.079, 4.354, -3.848], [-1.539, 5.442, -3.848], [0.0, 4.354, -3.848], [1.539, 5.442, -3.848], [-1.539, 6.531, -2.309], [0.0, 7.619, -2.309], [-1.539, 2.177, -2.309], [0.0, 3.265, -2.309], [-3.079, 4.354, -0.77], [-1.539, 5.442, -0.77], [0.0, 4.354, -0.77], [1.539, 5.442, -0.77], [-1.539, 6.531, 0.77], [0.0, 7.619, 0.77], [-1.539, 2.177, 0.77], [0.0, 3.265, 0.77], [-3.079, 4.354, 2.309], [-1.539, 5.442, 2.309], [0.0, 4.354, 2.309], [1.539, 5.442, 2.309], [-1.539, 6.531, 3.848], [0.0, 7.619, 3.848], [-1.539, 2.177, 3.848], [0.0, 3.265, 3.848], [-3.082, 4.353, 5.396], [-1.542, 5.442, 5.386], [-0.003, 4.353, 5.387], [1.536, 5.442, 5.386], [1.531, 2.177, 6.926], [-1.544, 2.175, 6.928], [-0.007, 3.265, 6.922], [-0.006, 7.618, 6.945], [-1.55, 5.444, 8.461], [1.528, 5.441, 8.464], [-0.012, 4.356, 8.457], [-0.009, 0.003, 8.498], [-0.018, 3.258, 9.982], [1.524, 2.185, 9.993], [-1.557, 2.176, 10.0], [-0.014, 7.62, 10.066], [-0.027, 4.373, 11.492], [1.512, 5.402, 11.498], [-1.555, 5.42, 11.486], [-0.018, 0.02, 11.643], [-1.493, 6.057, 12.375], [1.461, 6.038, 12.389], [-0.06, 3.214, 12.554], [0.121, 8.028, 13.954], [-0.136, 3.852, 14.135], [0.168, 6.01, 14.366], [0.068, 1.045, 14.204], [1.52, 3.215, 14.174], [-1.526, 6.022, 15.222], [1.677, 5.875, 15.312], [-0.973, 4.209, 15.706], [0.5, 8.18, 16.713], [0.126, 1.297, 16.499], [0.447, 3.845, 16.828], [0.668, 6.334, 16.827], [-0.745, 6.099, 18.13], [2.006, 3.516, 17.686], [2.29, 6.0, 18.142], [-0.527, 3.507, 18.333], [1.077, 8.216, 19.522], [0.695, 1.365, 19.21], [0.989, 3.797, 19.559], [0.598, 6.367, 19.295]]}}, {"contact_face": "(110)", "contact_strains_percent": [6.2, 6.2], "area_angstrom2": 40.2, "formula": "C38H27Pd27Si43", "electron_barrier_eV": 0.36, "hole_barrier_eV": 1.87, "interface_energy_J_per_m2": 0.17, "k_mesh": [6, 4, 1], "largest_force_eV_per_angstrom": 0.075, "relaxation_settled": true, "thickest_mixed_layer_angstrom": 0.9, "contact_atoms": 54, "contact_atoms_over_3.6_angstrom_from_the_semiconductors": 32, "structure_from_the_learned_potential": {"lattice_angstrom": [[3.079, 4.354, 0.0], [-6.157, 4.354, 0.0], [-1.891, -0.155, 34.369]], "species": ["H", "H", "H", "Pd", "Pd", "H", "H", "Pd", "H", "Pd", "H", "H", "Pd", "Pd", "Pd", "Si", "Pd", "Pd", "Si", "Si", "Si", "C", "Si", "Si", "Si", "C", "C", "C", "C", "C", "C", "Si", "Si", "Si", "Si", "C", "Si", "C", "Si", "C", "Si", "C", "Si", "C", "Si", "C", "Si", "C", "Si", "C", "Si", "C", "Si", "C", "Si", "C", "Si", "C", "Si", "C", "Si", "C", "Si", "C", "Si", "C", "Si", "C", "Si", "C", "Si", "C", "Si", "C", "Si", "C", "Si", "C", "Si", "C", "Si", "C", "C", "Si", "Si", "Si", "C", "C", "Si", "C", "C", "C", "Si", "Si", "C", "Si", "Si", "Si", "Pd", "H", "Pd", "H", "Pd", "Pd", "Pd", "H", "H", "H", "Pd", "H", "H", "Pd", "Pd", "H", "Pd", "H", "H", "Pd", "H", "Pd", "H", "Pd", "H", "Pd", "H", "Pd", "H", "Pd", "H", "Pd", "H", "Pd", "H", "Pd", "H"], "cartesian_positions_angstrom": [[-1.711, 6.18, -18.271], [-3.829, 5.297, -15.08], [-0.276, 5.952, -14.486], [2.271, 3.589, -14.845], [-1.513, 1.838, -13.884], [0.271, 2.256, -14.397], [-2.248, 3.568, -14.009], [-1.859, 5.376, -13.767], [-5.368, 3.895, -14.025], [-4.768, 5.541, -13.533], [1.616, 4.242, -13.294], [-1.377, 2.674, -12.213], [0.186, 3.557, -12.239], [-3.128, 3.457, -12.169], [-3.108, 7.672, -12.21], [-1.504, 6.103, -11.611], [-1.524, 1.453, -10.769], [-4.656, 5.744, -10.753], [-0.029, 4.258, -10.028], [-3.116, 8.522, -10.087], [-3.051, 4.268, -9.995], [-1.538, 5.354, -9.911], [-1.538, 2.188, -8.492], [1.543, 2.168, -8.503], [-1.543, 6.498, -8.44], [-3.107, 3.243, -8.442], [0.017, 3.262, -8.448], [-3.067, 7.611, -8.463], [-1.536, 1.088, -6.955], [-4.615, 5.44, -6.953], [-1.543, 5.428, -6.909], [0.004, 4.352, -6.917], [-3.082, 4.348, -6.913], [0.002, 0.007, -6.936], [-1.545, 6.529, -5.377], [-3.082, 3.259, -5.386], [-4.616, 6.53, -5.393], [-3.08, 7.625, -5.401], [-1.539, 2.175, -5.391], [0.001, 3.261, -5.388], [-3.079, 4.354, -3.848], [-1.539, 5.442, -3.848], [-6.157, 4.354, -3.848], [-4.618, 5.442, -3.848], [0.0, 4.354, -3.848], [-1.539, 1.088, -3.848], [-1.539, 6.531, -2.309], [-3.079, 3.265, -2.309], [-4.618, 6.531, -2.309], [-3.079, 7.619, -2.309], [-1.539, 2.177, -2.309], [0.0, 3.265, -2.309], [-3.079, 4.354, -0.77], [-1.539, 5.442, -0.77], [-6.157, 4.354, -0.77], [-4.618, 5.442, -0.77], [0.0, 4.354, -0.77], [-1.539, 1.088, -0.77], [-1.539, 6.531, 0.77], [-3.079, 3.265, 0.77], [-4.618, 6.531, 0.77], [-3.079, 7.619, 0.77], [-1.539, 2.177, 0.77], [0.0, 3.265, 0.77], [-3.079, 4.354, 2.309], [-1.539, 5.442, 2.309], [-6.157, 4.354, 2.309], [-4.618, 5.442, 2.309], [0.0, 4.354, 2.309], [-1.539, 1.088, 2.309], [-1.539, 6.531, 3.848], [-3.079, 3.265, 3.848], [-4.618, 6.531, 3.848], [-3.079, 7.619, 3.848], [-1.539, 2.177, 3.848], [0.0, 3.265, 3.848], [-3.08, 4.354, 5.392], [-1.539, 5.441, 5.392], [-6.167, 4.353, 5.37], [-4.626, 5.435, 5.384], [-0.003, 4.353, 5.396], [-1.546, 1.096, 5.403], [-3.084, 7.604, 6.89], [-1.536, 6.533, 6.919], [1.536, 2.171, 6.913], [-1.542, 2.184, 6.943], [-3.076, 3.272, 6.962], [0.001, 3.259, 6.956], [-3.082, 8.678, 8.405], [-4.642, 5.422, 8.445], [-1.524, 5.446, 8.46], [-1.531, 1.068, 8.461], [-3.077, 4.368, 8.506], [-0.0, 4.338, 8.513], [-3.092, 7.55, 9.866], [-1.58, 6.496, 10.004], [-4.595, 6.472, 9.99], [-1.567, 1.901, 10.112], [-3.022, 3.56, 10.756], [-3.095, 8.177, 10.759], [-0.073, 3.533, 10.769], [-3.148, 5.29, 11.655], [-4.788, 5.546, 12.131], [-1.483, 5.616, 12.176], [-1.687, 1.223, 12.296], [-1.24, 3.791, 12.267], [-1.691, 7.337, 12.798], [-0.258, 0.227, 12.363], [-3.321, 7.656, 13.57], [0.184, 5.961, 13.719], [1.208, 2.924, 12.794], [-0.221, 3.436, 13.716], [-3.28, 3.376, 13.71], [-3.354, 5.173, 14.056], [1.234, 1.09, 15.011], [-1.747, 3.74, 14.687], [-0.45, 0.315, 14.698], [2.813, 3.395, 16.516], [0.337, 2.636, 15.211], [-1.828, 1.338, 15.217], [-0.402, 5.821, 15.97], [-2.006, 5.437, 15.241], [-4.763, 3.878, 15.952], [-0.108, 3.542, 16.636], [-1.764, 3.168, 17.437], [-3.635, 2.956, 16.987], [-2.258, 6.781, 17.643], [1.434, 1.224, 17.9], [-1.574, 0.43, 16.718], [-1.897, 4.872, 18.33], [-3.584, 4.248, 18.254], [3.54, 3.199, 19.318], [0.961, 2.909, 17.896], [-1.528, 1.453, 18.2], [-0.106, 5.161, 18.755]]}, "structure_relaxed_in_r2scan": {"lattice_angstrom": [[3.079, 4.354, 0.0], [-6.157, 4.354, 0.0], [-1.917, -0.2, 34.36]], "species": ["H", "H", "H", "Pd", "Pd", "H", "H", "Pd", "H", "Pd", "H", "H", "Pd", "Pd", "Pd", "Si", "Pd", "Pd", "Si", "Si", "Si", "C", "Si", "Si", "Si", "C", "C", "C", "C", "C", "C", "Si", "Si", "Si", "Si", "C", "Si", "C", "Si", "C", "Si", "C", "Si", "C", "Si", "C", "Si", "C", "Si", "C", "Si", "C", "Si", "C", "Si", "C", "Si", "C", "Si", "C", "Si", "C", "Si", "C", "Si", "C", "Si", "C", "Si", "C", "Si", "C", "Si", "C", "Si", "C", "Si", "C", "Si", "C", "Si", "C", "C", "Si", "Si", "Si", "C", "C", "Si", "C", "C", "C", "Si", "Si", "C", "Si", "Si", "Si", "Pd", "H", "Pd", "H", "Pd", "Pd", "Pd", "H", "H", "H", "Pd", "H", "H", "Pd", "Pd", "H", "Pd", "H", "H", "Pd", "H", "Pd", "H", "Pd", "H", "Pd", "H", "Pd", "H", "Pd", "H", "Pd", "H", "Pd", "H", "Pd", "H"], "cartesian_positions_angstrom": [[-1.641, 6.416, -18.509], [-3.599, 5.32, -14.962], [-0.233, 5.91, -14.581], [2.324, 3.624, -14.901], [-1.583, 1.748, -13.779], [0.154, 2.253, -14.196], [-2.262, 3.555, -13.988], [-1.777, 5.365, -13.771], [-5.322, 3.989, -14.168], [-4.715, 5.583, -13.566], [1.594, 4.273, -13.298], [-1.379, 2.716, -12.143], [0.19, 3.495, -12.267], [-3.138, 3.465, -12.161], [-3.112, 7.725, -12.237], [-1.554, 6.14, -11.601], [-1.548, 1.428, -10.762], [-4.656, 5.754, -10.742], [-0.05, 4.229, -10.049], [-3.116, 8.519, -10.089], [-3.059, 4.26, -9.985], [-1.547, 5.346, -9.912], [-1.546, 2.184, -8.503], [1.537, 2.169, -8.498], [-1.546, 6.492, -8.438], [-3.114, 3.24, -8.427], [0.009, 3.259, -8.443], [-3.069, 7.607, -8.464], [-1.54, 1.086, -6.952], [-4.617, 5.441, -6.943], [-1.551, 5.426, -6.904], [-0.001, 4.355, -6.92], [-3.091, 4.344, -6.91], [0.002, 0.005, -6.935], [-1.544, 6.528, -5.38], [-3.083, 3.257, -5.38], [-4.619, 6.532, -5.396], [-3.08, 7.622, -5.393], [-1.539, 2.176, -5.397], [0.0, 3.264, -5.387], [-3.079, 4.354, -3.848], [-1.539, 5.442, -3.848], [-6.157, 4.354, -3.848], [-4.618, 5.442, -3.848], [0.0, 4.354, -3.848], [-1.539, 1.088, -3.848], [-1.539, 6.531, -2.309], [-3.079, 3.265, -2.309], [-4.618, 6.531, -2.309], [-3.079, 7.619, -2.309], [-1.539, 2.177, -2.309], [0.0, 3.265, -2.309], [-3.079, 4.354, -0.77], [-1.539, 5.442, -0.77], [-6.157, 4.354, -0.77], [-4.618, 5.442, -0.77], [0.0, 4.354, -0.77], [-1.539, 1.088, -0.77], [-1.539, 6.531, 0.77], [-3.079, 3.265, 0.77], [-4.618, 6.531, 0.77], [-3.079, 7.619, 0.77], [-1.539, 2.177, 0.77], [0.0, 3.265, 0.77], [-3.079, 4.354, 2.309], [-1.539, 5.442, 2.309], [-6.157, 4.354, 2.309], [-4.618, 5.442, 2.309], [0.0, 4.354, 2.309], [-1.539, 1.088, 2.309], [-1.539, 6.531, 3.848], [-3.079, 3.265, 3.848], [-4.618, 6.531, 3.848], [-3.079, 7.619, 3.848], [-1.539, 2.177, 3.848], [0.0, 3.265, 3.848], [-3.072, 4.354, 5.397], [-1.531, 5.439, 5.387], [-6.152, 4.355, 5.373], [-4.614, 5.438, 5.383], [0.007, 4.354, 5.398], [-1.534, 1.092, 5.392], [-3.068, 7.61, 6.888], [-1.526, 6.53, 6.918], [1.548, 2.178, 6.914], [-1.527, 2.184, 6.933], [-3.067, 3.265, 6.953], [0.012, 3.263, 6.949], [-3.055, 8.687, 8.409], [-4.621, 5.435, 8.442], [-1.514, 5.436, 8.451], [-1.513, 1.065, 8.447], [-3.067, 4.357, 8.508], [0.013, 4.336, 8.515], [-3.057, 7.553, 9.86], [-1.559, 6.472, 10.012], [-4.562, 6.48, 9.996], [-1.556, 1.9, 10.1], [-3.013, 3.55, 10.762], [-3.065, 8.166, 10.761], [-0.038, 3.535, 10.773], [-3.211, 5.36, 11.476], [-4.788, 5.542, 12.138], [-1.588, 5.633, 12.215], [-1.729, 1.288, 12.301], [-1.248, 3.891, 12.232], [-1.783, 7.35, 12.85], [-0.289, 0.353, 12.481], [-3.411, 7.716, 13.577], [0.138, 5.932, 13.699], [1.131, 2.912, 12.78], [-0.283, 3.444, 13.705], [-3.351, 3.318, 13.759], [-3.428, 5.103, 14.05], [1.217, 1.12, 15.003], [-1.818, 3.696, 14.673], [-0.448, 0.138, 14.942], [2.781, 3.442, 16.576], [-0.075, 2.384, 15.155], [-1.882, 1.256, 15.232], [-0.469, 5.872, 15.944], [-2.027, 5.388, 15.23], [-4.796, 4.071, 16.144], [-0.115, 3.402, 16.603], [-1.674, 3.187, 17.578], [-3.595, 3.047, 16.895], [-2.079, 6.822, 17.704], [1.382, 1.204, 17.879], [-1.654, 0.454, 16.782], [-1.82, 5.019, 18.134], [-3.496, 4.379, 18.117], [3.581, 3.184, 19.334], [1.13, 2.952, 17.87], [-1.603, 1.496, 18.241], [-0.104, 5.155, 18.835]]}}, {"contact_face": "(100)", "contact_strains_percent": [6.2, 0.1], "area_angstrom2": 53.6, "formula": "C55H37Pd42Si60", "electron_barrier_eV": 0.54, "hole_barrier_eV": 1.68, "interface_energy_J_per_m2": 1.1, "k_mesh": [4, 4, 1], "largest_force_eV_per_angstrom": 0.108, "relaxation_settled": true, "thickest_mixed_layer_angstrom": 0.0, "contact_atoms": 79, "contact_atoms_over_3.6_angstrom_from_the_semiconductors": 55, "structure_from_the_learned_potential": {"lattice_angstrom": [[6.157, 0.0, 0.0], [0.0, 8.707, 0.0], [2.981, -2.798, 36.695]], "species": ["H", "H", "H", "H", "H", "H", "Pd", "Pd", "Pd", "Pd", "Pd", "Pd", "H", "H", "H", "Pd", "Pd", "Pd", "Pd", "Pd", "Pd", "Si", "Si", "C", "C", "Si", "Si", "Si", "Si", "C", "C", "C", "C", "Si", "Si", "C", "C", "Si", "Si", "Si", "Si", "C", "C", "C", "C", "Si", "Si", "C", "C", "Si", "Si", "Si", "C", "Si", "C", "Si", "C", "Si", "C", "Si", "C", "Si", "C", "Si", "C", "Si", "C", "Si", "C", "Si", "C", "Si", "C", "Si", "C", "Si", "C", "Si", "C", "Si", "C", "Si", "C", "Si", "C", "Si", "C", "Si", "C", "Si", "C", "Si", "C", "Si", "C", "Si", "C", "Si", "C", "Si", "C", "Si", "C", "Si", "C", "Si", "C", "Si", "C", "Si", "C", "Si", "C", "Si", "C", "Si", "C", "Si", "C", "Si", "Si", "C", "C", "C", "C", "C", "Si", "Si", "C", "Si", "Si", "Si", "C", "Si", "Si", "Si", "Pd", "Pd", "Pd", "Pd", "Pd", "Pd", "H", "H", "H", "H", "Pd", "Pd", "Pd", "Pd", "Pd", "Pd", "H", "H", "H", "H", "H", "H", "Pd", "Pd", "Pd", "Pd", "Pd", "Pd", "H", "H", "H", "H", "H", "H", "Pd", "Pd", "Pd", "Pd", "Pd", "Pd", "H", "H", "H", "H", "H", "H", "Pd", "Pd", "Pd", "Pd", "Pd", "Pd", "H", "H", "H", "H", "H", "H"], "cartesian_positions_angstrom": [[5.775, 1.857, -15.237], [2.667, 1.916, -15.22], [5.942, 7.502, -15.172], [2.974, 7.466, -15.186], [2.742, 4.9, -15.096], [0.401, 4.84, -15.001], [4.649, 3.329, -15.145], [1.575, 3.405, -15.09], [1.63, 0.351, -15.04], [4.712, 0.328, -15.034], [4.58, 6.277, -14.946], [1.526, 6.297, -14.908], [4.603, 4.114, -13.65], [1.152, 0.315, -13.329], [4.232, 0.334, -13.321], [0.09, 1.804, -13.232], [3.158, 1.803, -13.23], [0.023, 4.846, -13.024], [3.048, 4.849, -13.019], [6.141, 7.781, -12.367], [3.072, 7.781, -12.365], [4.61, 6.144, -11.712], [1.53, 6.156, -11.702], [0.004, 3.309, -11.475], [3.082, 3.31, -11.474], [1.55, 2.301, -11.425], [4.628, 2.296, -11.42], [0.003, -0.002, -10.096], [3.081, -0.002, -10.096], [1.543, 1.084, -10.014], [4.622, 1.084, -10.01], [4.614, 5.42, -9.978], [1.535, 5.423, -9.971], [-0.0, 4.352, -9.951], [3.076, 4.353, -9.95], [3.079, 7.626, -8.522], [-0.0, 7.626, -8.522], [4.618, 6.546, -8.488], [1.539, 6.546, -8.483], [1.54, 2.163, -8.448], [4.618, 2.163, -8.445], [-0.001, 3.25, -8.438], [3.078, 3.25, -8.438], [4.618, 5.454, -6.939], [1.539, 5.455, -6.936], [0.0, -0.006, -6.945], [3.078, -0.006, -6.945], [4.618, 1.075, -6.925], [1.539, 1.076, -6.926], [3.078, 4.36, -6.916], [0.001, 4.359, -6.916], [4.618, 6.532, -5.39], [3.078, 3.264, -5.386], [4.618, 2.174, -5.385], [3.079, 7.619, -5.399], [1.54, 6.533, -5.388], [6.157, 3.264, -5.386], [1.539, 2.174, -5.386], [6.157, 7.619, -5.398], [0.0, 0.0, -3.848], [4.618, 5.442, -3.848], [0.0, 4.354, -3.848], [4.618, 1.088, -3.848], [3.079, 0.0, -3.848], [1.539, 5.442, -3.848], [3.079, 4.354, -3.848], [1.539, 1.088, -3.848], [1.539, 2.177, -2.309], [0.0, 7.619, -2.309], [1.539, 6.531, -2.309], [0.0, 3.265, -2.309], [4.618, 2.177, -2.309], [3.079, 7.619, -2.309], [4.618, 6.531, -2.309], [3.079, 3.265, -2.309], [3.079, 4.354, -0.77], [1.539, 1.088, -0.77], [3.079, 0.0, -0.77], [1.539, 5.442, -0.77], [6.157, 4.354, -0.77], [4.618, 1.088, -0.77], [6.157, 0.0, -0.77], [4.618, 5.442, -0.77], [4.618, 6.531, 0.77], [3.079, 3.265, 0.77], [4.618, 2.177, 0.77], [3.079, 7.619, 0.77], [1.539, 6.531, 0.77], [0.0, 3.265, 0.77], [1.539, 2.177, 0.77], [0.0, 7.619, 0.77], [0.0, 0.0, 2.309], [4.618, 5.442, 2.309], [0.0, 4.354, 2.309], [4.618, 1.088, 2.309], [3.079, 0.0, 2.309], [1.539, 5.442, 2.309], [3.079, 4.354, 2.309], [1.539, 1.088, 2.309], [1.539, 2.177, 3.848], [0.0, 7.619, 3.848], [1.539, 6.531, 3.848], [0.0, 3.265, 3.848], [4.618, 2.177, 3.848], [3.079, 7.619, 3.848], [4.618, 6.531, 3.848], [3.079, 3.265, 3.848], [3.076, 4.368, 5.375], [1.539, 1.075, 5.387], [3.077, -0.01, 5.402], [1.536, 5.457, 5.402], [-0.002, 4.362, 5.382], [4.623, 1.065, 5.376], [0.006, -0.014, 5.404], [4.616, 5.458, 5.393], [4.613, 2.165, 6.885], [3.079, 3.244, 6.87], [1.532, 2.177, 6.904], [-0.002, 3.254, 6.902], [4.618, 6.543, 6.943], [1.552, 6.519, 6.972], [3.074, 7.622, 6.986], [0.001, 7.619, 6.993], [4.667, 5.425, 8.422], [1.5, 1.1, 8.453], [1.607, 5.345, 8.467], [0.033, 4.318, 8.445], [3.187, 4.258, 8.446], [4.557, 1.139, 8.461], [3.051, 0.03, 8.537], [6.098, 0.038, 8.538], [4.342, 2.512, 9.792], [6.081, 3.306, 9.992], [1.286, 1.998, 10.067], [4.651, 6.189, 10.121], [1.584, 6.165, 10.145], [0.051, 7.848, 10.775], [3.115, 7.842, 10.781], [6.138, 4.937, 11.473], [3.086, 5.013, 11.607], [2.938, 2.013, 11.62], [5.792, 1.821, 11.731], [4.892, 0.263, 11.803], [2.006, 3.561, 11.95], [6.05, 6.322, 12.593], [3.079, 6.529, 12.618], [1.406, 6.456, 13.513], [1.369, 0.54, 13.498], [4.358, 0.408, 13.555], [1.375, 3.469, 13.595], [4.507, 6.323, 13.664], [4.488, 3.423, 13.659], [0.191, 1.965, 13.719], [3.302, 1.949, 13.75], [2.827, 8.177, 13.848], [6.034, 4.436, 13.866], [0.275, 7.903, 13.898], [3.387, 4.798, 13.911], [6.004, 1.951, 15.592], [5.994, 7.791, 15.63], [6.025, 4.877, 15.641], [2.913, 1.963, 15.596], [2.888, 7.779, 15.623], [2.896, 4.889, 15.632], [4.904, 3.4, 15.714], [4.87, 0.524, 15.796], [4.873, 6.341, 15.754], [1.805, 3.411, 15.796], [1.794, 0.548, 15.839], [1.768, 6.31, 15.809], [4.45, 0.53, 17.628], [4.463, 6.323, 17.624], [4.456, 3.421, 17.61], [1.374, 0.532, 17.64], [1.386, 6.322, 17.645], [1.39, 3.416, 17.615], [3.311, 1.982, 17.797], [3.359, 7.763, 17.709], [3.333, 4.878, 17.759], [0.26, 1.985, 17.784], [0.268, 7.77, 17.761], [0.275, 4.865, 17.705], [2.948, 7.762, 19.622], [2.956, 4.84, 19.649], [2.942, 2.0, 19.627], [6.008, 7.782, 19.625], [6.03, 4.858, 19.641], [6.023, 2.013, 19.628], [1.837, 0.529, 19.608], [1.85, 6.295, 19.687], [1.785, 3.375, 19.917], [4.91, 0.545, 19.628], [4.911, 6.295, 19.708], [4.878, 3.444, 19.413]]}, "structure_relaxed_in_r2scan": {"lattice_angstrom": [[6.157, 0.0, 0.0], [0.0, 8.707, 0.0], [2.933, -2.757, 36.774]], "species": ["H", "H", "H", "H", "H", "H", "Pd", "Pd", "Pd", "Pd", "Pd", "Pd", "H", "H", "H", "Pd", "Pd", "Pd", "Pd", "Pd", "Pd", "Si", "Si", "C", "C", "Si", "Si", "Si", "Si", "C", "C", "C", "C", "Si", "Si", "C", "C", "Si", "Si", "Si", "Si", "C", "C", "C", "C", "Si", "Si", "C", "C", "Si", "Si", "Si", "C", "Si", "C", "Si", "C", "Si", "C", "Si", "C", "Si", "C", "Si", "C", "Si", "C", "Si", "C", "Si", "C", "Si", "C", "Si", "C", "Si", "C", "Si", "C", "Si", "C", "Si", "C", "Si", "C", "Si", "C", "Si", "C", "Si", "C", "Si", "C", "Si", "C", "Si", "C", "Si", "C", "Si", "C", "Si", "C", "Si", "C", "Si", "C", "Si", "C", "Si", "C", "Si", "C", "Si", "C", "Si", "C", "Si", "C", "Si", "Si", "C", "C", "C", "C", "C", "Si", "Si", "C", "Si", "Si", "Si", "C", "Si", "Si", "Si", "Pd", "Pd", "Pd", "Pd", "Pd", "Pd", "H", "H", "H", "H", "Pd", "Pd", "Pd", "Pd", "Pd", "Pd", "H", "H", "H", "H", "H", "H", "Pd", "Pd", "Pd", "Pd", "Pd", "Pd", "H", "H", "H", "H", "H", "H", "Pd", "Pd", "Pd", "Pd", "Pd", "Pd", "H", "H", "H", "H", "H", "H", "Pd", "Pd", "Pd", "Pd", "Pd", "Pd", "H", "H", "H", "H", "H", "H"], "cartesian_positions_angstrom": [[5.715, 1.846, -15.284], [2.616, 1.889, -15.322], [5.942, 7.536, -15.315], [3.142, 7.314, -15.309], [2.685, 4.811, -15.098], [0.113, 5.241, -14.88], [4.659, 3.322, -15.186], [1.61, 3.359, -15.141], [1.642, 0.348, -15.08], [4.738, 0.313, -15.099], [4.66, 6.234, -15.03], [1.611, 6.257, -15.003], [4.621, 3.939, -13.628], [1.15, 0.311, -13.369], [4.222, 0.297, -13.4], [0.132, 1.787, -13.231], [3.217, 1.776, -13.227], [0.014, 4.793, -13.063], [3.08, 4.826, -13.033], [6.12, 7.788, -12.349], [3.053, 7.791, -12.35], [4.594, 6.168, -11.693], [1.519, 6.154, -11.709], [0.006, 3.305, -11.484], [3.086, 3.301, -11.479], [1.554, 2.286, -11.43], [4.632, 2.28, -11.415], [0.002, -0.005, -10.088], [3.082, -0.006, -10.09], [1.544, 1.088, -10.004], [4.623, 1.09, -9.991], [4.612, 5.417, -9.977], [1.531, 5.419, -9.979], [-0.004, 4.35, -9.956], [3.073, 4.35, -9.957], [3.078, 7.624, -8.514], [-0.0, 7.624, -8.514], [4.617, 6.543, -8.484], [1.538, 6.542, -8.486], [1.54, 2.168, -8.445], [4.618, 2.17, -8.44], [-0.0, 3.254, -8.436], [3.076, 3.255, -8.435], [4.618, 5.452, -6.932], [1.539, 5.454, -6.932], [-0.001, -0.006, -6.947], [3.078, -0.007, -6.947], [4.617, 1.078, -6.92], [1.538, 1.077, -6.923], [3.078, 4.361, -6.916], [0.0, 4.361, -6.917], [4.618, 6.532, -5.39], [3.078, 3.266, -5.384], [4.617, 2.174, -5.385], [3.078, 7.62, -5.396], [1.539, 6.532, -5.39], [6.157, 3.266, -5.384], [1.539, 2.174, -5.386], [6.157, 7.62, -5.396], [0.0, 0.0, -3.848], [4.618, 5.442, -3.848], [0.0, 4.354, -3.848], [4.618, 1.088, -3.848], [3.079, 0.0, -3.848], [1.539, 5.442, -3.848], [3.079, 4.354, -3.848], [1.539, 1.088, -3.848], [1.539, 2.177, -2.309], [0.0, 7.619, -2.309], [1.539, 6.531, -2.309], [0.0, 3.265, -2.309], [4.618, 2.177, -2.309], [3.079, 7.619, -2.309], [4.618, 6.531, -2.309], [3.079, 3.265, -2.309], [3.079, 4.354, -0.77], [1.539, 1.088, -0.77], [3.079, 0.0, -0.77], [1.539, 5.442, -0.77], [6.157, 4.354, -0.77], [4.618, 1.088, -0.77], [6.157, 0.0, -0.77], [4.618, 5.442, -0.77], [4.618, 6.531, 0.77], [3.079, 3.265, 0.77], [4.618, 2.177, 0.77], [3.079, 7.619, 0.77], [1.539, 6.531, 0.77], [0.0, 3.265, 0.77], [1.539, 2.177, 0.77], [0.0, 7.619, 0.77], [0.0, 0.0, 2.309], [4.618, 5.442, 2.309], [0.0, 4.354, 2.309], [4.618, 1.088, 2.309], [3.079, 0.0, 2.309], [1.539, 5.442, 2.309], [3.079, 4.354, 2.309], [1.539, 1.088, 2.309], [1.539, 2.177, 3.848], [0.0, 7.619, 3.848], [1.539, 6.531, 3.848], [0.0, 3.265, 3.848], [4.618, 2.177, 3.848], [3.079, 7.619, 3.848], [4.618, 6.531, 3.848], [3.079, 3.265, 3.848], [3.074, 4.369, 5.373], [1.542, 1.081, 5.384], [3.077, -0.009, 5.403], [1.534, 5.458, 5.398], [-0.004, 4.365, 5.384], [4.624, 1.068, 5.374], [0.009, -0.011, 5.403], [4.616, 5.458, 5.39], [4.61, 2.168, 6.884], [3.08, 3.253, 6.865], [1.53, 2.188, 6.9], [-0.006, 3.262, 6.904], [4.623, 6.547, 6.941], [1.555, 6.52, 6.969], [3.076, 7.622, 6.976], [0.003, 7.626, 6.987], [4.674, 5.44, 8.43], [1.5, 1.111, 8.437], [1.611, 5.353, 8.477], [0.035, 4.324, 8.46], [3.198, 4.277, 8.432], [4.546, 1.149, 8.458], [3.045, 0.026, 8.527], [6.093, 0.047, 8.531], [4.321, 2.498, 9.808], [6.092, 3.296, 9.993], [1.296, 1.972, 10.07], [4.655, 6.209, 10.13], [1.59, 6.175, 10.157], [0.056, 7.868, 10.756], [3.102, 7.874, 10.772], [6.155, 4.911, 11.495], [3.122, 4.955, 11.575], [2.927, 1.999, 11.679], [5.791, 1.823, 11.726], [4.866, 0.311, 11.85], [1.962, 3.552, 12.028], [6.09, 6.252, 12.64], [3.016, 6.337, 12.722], [1.464, 6.39, 13.599], [1.321, 0.48, 13.549], [4.388, 0.33, 13.572], [1.39, 3.467, 13.667], [4.538, 6.267, 13.703], [4.523, 3.373, 13.729], [0.346, 1.994, 13.703], [3.364, 1.894, 13.649], [2.799, 8.143, 13.881], [6.013, 4.364, 13.943], [-0.111, 8.152, 13.982], [3.453, 4.722, 14.048], [6.027, 1.929, 15.679], [6.024, 7.78, 15.704], [6.048, 4.865, 15.702], [2.914, 1.927, 15.6], [2.914, 7.764, 15.663], [2.898, 4.878, 15.7], [4.893, 3.359, 15.8], [4.844, 0.551, 15.902], [4.921, 6.384, 15.551], [1.835, 3.373, 15.78], [1.749, 0.525, 15.911], [1.788, 6.32, 15.499], [4.424, 0.51, 17.675], [4.492, 6.325, 17.671], [4.44, 3.409, 17.639], [1.402, 0.516, 17.696], [1.408, 6.325, 17.711], [1.398, 3.414, 17.679], [3.294, 1.951, 17.866], [3.306, 7.71, 17.599], [3.326, 4.937, 17.71], [0.254, 1.965, 17.761], [0.238, 7.72, 17.714], [0.264, 4.923, 17.689], [2.95, 7.776, 19.684], [2.993, 4.854, 19.682], [2.953, 2.017, 19.678], [6.009, 7.778, 19.672], [6.029, 4.847, 19.67], [6.009, 2.002, 19.646], [1.822, 0.532, 19.632], [1.838, 6.306, 19.796], [1.78, 3.421, 19.5], [4.897, 0.532, 19.667], [4.908, 6.277, 19.89], [4.824, 3.458, 19.435]]}}], "notes_on_the_results": {"notes": ["the search could add or remove atoms at the chemical potentials given, as if from a reservoir, and the interface energy includes what that gained; had the two crystals been their only source, with pure elements left over, the same cells would give 0.79 J/m², or less if those elements reacted in turn", "in cell 2 the thin contact has sheared, changed its structure or lost its order, as most atoms in its middle have left its crystal's sites, and the interface energy includes what that gained"]}, "run_times": ["structure search with the learned potential PET-MAD, 3 runs (91 to 194 atoms): 432 to 1,574 s each on 16 vCPUs (AMD EPYC, Intel Xeon).", "r²SCAN relaxation in our DFT code, 3 runs (91 to 194 atoms): 65 to 226 s each on 16 vCPUs (AMD EPYC).", "r²SCAN single point in our DFT code (91 atoms): 144 s on 16 vCPUs (AMD EPYC).", "r²SCAN single point in our DFT code, 2 runs (135 to 194 atoms): 109 to 171 s each on 16 vCPUs (AMD EPYC)."]}